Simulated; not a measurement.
{"material": "amorphous Ge₂₈Ga₂₅Se₃₃Te₁₄", "family": "selector and phase-change alloys", "design": {"base": "Se", "second": "Ge", "second_percent": 28, "third": "Te", "third_percent": 14, "fourth": "Ga", "fourth_percent": 25}, "nominal_atomic_percent": {"Ga": 25.0, "Ge": 28.0, "Se": 33.0, "Te": 14.0}, "method": "One cell of this glass, which learned potentials quenched from the melt and DFT then relaxed. One cell's values scatter about the glass's. The melts were cooled under a load, which was chosen to bring six trial glasses near their measured densities. So fast a quench leaves more disorder than a real glass has, and the composition may really crystallise or unmix. VASP then calculated the cells in r²SCAN+rVV10 at one k-point, without spin. A cell counts as relaxed if no force is over 0.15 eV/Å. A learned potential proposes how the ions follow a strain or a field, and directions in which it slides are pinned. That can leave one cell's modulus a fifth too high. The moduli are Voigt's averages, an upper bound. Neighbours are counted within 0.4 Å of the sum of their covalent radii but not across four-membered rings, and their means are over the atoms. The mean bond length averages each kind of bond's median. The formation energy is from the elements' crystals and molecules, whose runs had their own cutoff and k-meshes, with no correction. The electrons' responses are plain r²SCAN's. The spectrum is of independent electrons on a finer mesh, with the empty bands raised by HSE06's shift. Tauc's line is fitted where α is 100,000 to 400,000 per cm. The index is at 1550 nm, from that spectrum alone. The index leaves out the defects' absorption, below the Tauc gap or under 0.25 eV in r²SCAN. A nearly gapless cell's index can be a fifth from the others'.", "check_against_measurements": {"summary": "Against measurements on chalcogenide films and glasses, this method's mean error, and its root-mean-square error in a change, were: density 3% low and 4% (32 cases, and 1 with no value); Young's modulus 14% low and 20% (32 cases); index 7% high and 11% (18 cases); dielectric constant κ 4% high and 24% (8 cases, and 2 with no value); Tauc gap 22% low and 29% (27 cases). Over amorphous materials of all sorts, they were 1% high and 2% for 50 bond lengths, and 1% high and 13% for 53 coordination numbers. Between like materials the Tauc gap did no better than predicting no change. There were too few cases to judge dielectric constant κ. No formation energy or thermal conductivity was compared.", "properties": {"density": {"bar": "met", "least_change_taken_as_resolved": "10%"}, "Young's modulus": {"bar": "missed, with an error in a change of 20%, against a bar of 13% and 44% for predicting no change", "least_change_taken_as_resolved": "22%"}, "refractive index": {"bar": "missed, with an error in a change of 11%, against a bar of 3.5% and 22% for predicting no change", "least_change_taken_as_resolved": "13%"}, "mean bond length": {"bar": "missed, with an error in a change of 2.7% among films, against a bar of 2% and 22% for predicting no change", "least_change_taken_as_resolved": "4%"}, "mean coordination number": {"bar": "missed, with an error in a change of 13% (15% among films), against a bar of 10% and 69% for predicting no change", "least_change_taken_as_resolved": "17%"}}, "failed": {"Tauc gap, between like materials": "an error in a change of 29%, against a bar of 9% and 24% for predicting no change"}}, "atoms_in_the_cell": {"Ga": 24, "Ge": 27, "Se": 32, "Te": 14}, "density_g_per_cm3": 5.082, "youngs_modulus_gpa": 44.383, "mean_coordination": 3.258, "mean_bond_length_angstrom": 2.52, "formation_energy_ev_per_atom": -0.28, "static_dielectric_constant": 16.881, "refractive_index": 3.492, "tauc_gap_ev": 0.982, "bulk_modulus_gpa": 27.294, "shear_modulus_gpa": 18.057, "electronic_dielectric_constant": 10.891, "hse06_gap_between_levels_at_gamma_ev": 0.777, "failures": [], "structure_from_the_learned_potential": {"cubic_cell_side_angstrom": 13.762, "positions_angstrom": {"Ga": [[13.263, 1.198, 9.656], [12.364, 3.088, 3.961], [4.048, 8.006, 13.73], [0.913, 5.962, 4.456], [9.749, 3.909, 11.531], [13.506, 5.864, 11.031], [4.681, 4.626, 1.914], [11.026, 9.993, 7.945], [2.441, 2.588, 4.104], [6.608, 2.557, 12.436], [4.514, 1.542, 9.39], [9.99, 0.375, 3.214], [10.044, 7.066, 12.037], [6.722, 4.402, 8.929], [1.287, 10.899, 8.621], [1.839, 7.018, 8.011], [0.552, 4.394, 1.134], [8.54, 7.605, 7.675], [0.958, 7.86, 11.783], [6.187, 1.843, 5.63], [0.152, 12.005, 12.207], [6.348, 8.003, 2.211], [6.876, 5.982, 12.716], [4.808, 9.31, 8.086]], "Ge": [[8.182, 0.548, 9.683], [5.682, 12.952, 12.391], [11.666, 11.566, 11.382], [7.912, 2.888, 10.389], [7.277, 12.002, 2.22], [8.552, 7.943, 10.19], [2.774, 9.233, 4.754], [11.665, 6.712, 2.14], [6.677, 5.831, 4.876], [4.88, 7.477, 5.59], [11.903, 12.967, 9.36], [3.936, 11.468, 11.536], [10.774, 0.423, 0.652], [9.481, 2.035, 6.85], [9.869, 10.118, 4.162], [7.95, 12.61, 11.468], [3.751, 0.355, 1.825], [3.208, 10.276, 13.595], [3.461, 11.638, 1.891], [9.87, 12.281, 13.014], [9.9, 13.56, 8.072], [1.884, 12.375, 10.442], [0.305, 3.504, 6.842], [13.27, 1.924, 12.046], [6.033, 13.663, 0.959], [7.878, 10.457, 10.169], [12.8, 11.127, 2.153]], "Se": [[12.626, 5.062, 5.365], [7.727, 1.544, 0.598], [6.485, 6.486, 10.39], [10.057, 2.503, 4.402], [8.059, 5.264, 6.923], [5.399, 9.86, 10.366], [10.861, 1.856, 12.298], [4.27, 6.923, 7.911], [5.199, 4.4, 13.286], [0.953, 5.081, 9.009], [2.629, 3.244, 1.731], [11.173, 5.568, 10.445], [10.527, 8.231, 6.445], [12.919, 11.586, 7.566], [12.225, 3.414, 1.619], [8.881, 11.268, 7.915], [0.728, 3.985, 12.456], [6.533, 8.239, 13.56], [6.711, 8.996, 6.562], [0.925, 7.95, 5.943], [4.048, 0.796, 4.279], [1.774, 8.792, 9.63], [2.924, 6.576, 12.291], [9.022, 5.255, 13.472], [2.765, 4.687, 5.254], [6.371, 3.891, 3.459], [0.557, 6.622, 2.101], [8.16, 7.157, 3.463], [0.856, 9.865, 13.318], [4.558, 1.279, 11.857], [4.122, 6.957, 2.274], [4.526, 3.679, 8.386]], "Te": [[1.403, 11.484, 3.509], [3.28, 11.007, 6.803], [1.988, 0.721, 8.806], [7.809, 13.249, 4.419], [12.206, 8.95, 3.615], [5.479, 10.345, 3.206], [11.574, 9.191, 10.324], [6.048, 13.51, 8.31], [11.534, 8.3, 13.722], [9.213, 10.518, 1.188], [11.581, 12.336, 4.3], [11.742, 2.873, 8.245], [13.676, 0.177, 0.286], [0.277, 1.301, 4.754]]}}, "structure_relaxed_by_dft": {"cubic_cell_side_angstrom": 13.745, "positions_angstrom": {"Ga": [[13.347, 1.261, 9.633], [12.231, 3.074, 3.938], [4.083, 7.972, 13.637], [0.845, 5.965, 4.451], [9.879, 3.825, 11.342], [13.498, 5.862, 10.958], [4.607, 4.638, 1.951], [11.029, 10.023, 8.0], [2.388, 2.601, 4.058], [6.656, 2.578, 12.428], [4.525, 1.563, 9.431], [9.71, 0.301, 3.305], [10.059, 7.012, 11.991], [6.718, 4.355, 8.872], [1.267, 10.867, 8.577], [1.854, 6.992, 7.971], [0.491, 4.392, 1.134], [8.523, 7.6, 7.685], [0.948, 7.844, 11.753], [6.177, 1.804, 5.543], [0.24, 12.063, 12.265], [6.353, 7.986, 2.192], [6.954, 5.922, 12.728], [4.793, 9.304, 8.049]], "Ge": [[8.164, 0.495, 9.705], [5.745, 12.91, 12.396], [11.676, 11.699, 11.539], [7.918, 2.866, 10.351], [7.384, 11.956, 2.356], [8.508, 7.9, 10.199], [2.739, 9.218, 4.707], [11.603, 6.676, 2.248], [6.678, 5.805, 4.876], [4.927, 7.52, 5.514], [11.888, 13.053, 9.456], [3.985, 11.47, 11.481], [10.239, 0.745, 0.797], [9.427, 2.042, 6.84], [9.887, 9.995, 4.301], [8.0, 12.534, 11.485], [3.836, 0.43, 1.782], [3.231, 10.247, 13.521], [3.464, 11.673, 1.8], [9.839, 12.381, 13.142], [9.891, 13.547, 8.087], [1.893, 12.315, 10.403], [0.274, 3.522, 6.779], [13.333, 1.89, 12.022], [6.122, 13.585, 1.027], [7.877, 10.402, 10.169], [12.579, 11.259, 2.102]], "Se": [[12.524, 5.07, 5.332], [7.742, 1.636, 0.702], [6.517, 6.398, 10.399], [9.918, 2.527, 4.44], [8.112, 5.24, 6.911], [5.384, 9.768, 10.351], [10.93, 1.759, 11.96], [4.294, 6.911, 7.839], [5.23, 4.391, 13.311], [1.002, 5.036, 8.987], [2.59, 3.226, 1.677], [11.171, 5.611, 10.271], [10.562, 8.221, 6.503], [12.866, 11.64, 7.61], [12.13, 3.428, 1.585], [8.888, 11.267, 7.885], [0.677, 4.023, 12.441], [6.578, 8.202, 13.518], [6.746, 9.007, 6.548], [0.877, 7.943, 5.946], [4.003, 0.81, 4.294], [1.795, 8.783, 9.597], [2.951, 6.551, 12.194], [9.124, 5.121, 13.367], [2.738, 4.719, 5.186], [6.268, 3.834, 3.511], [0.516, 6.62, 2.093], [8.169, 7.025, 3.387], [0.865, 9.826, 13.311], [4.605, 1.283, 11.903], [4.087, 6.992, 2.236], [4.514, 3.669, 8.361]], "Te": [[1.406, 11.466, 3.392], [3.268, 11.006, 6.76], [2.071, 0.658, 8.755], [7.639, 13.077, 4.696], [12.253, 8.994, 3.566], [5.476, 10.307, 3.169], [11.553, 9.32, 10.429], [6.004, 13.488, 8.352], [11.516, 8.203, 13.738], [9.268, 10.443, 1.211], [11.47, 12.299, 4.375], [11.758, 2.865, 8.195], [0.241, 0.29, 0.264], [0.213, 1.303, 4.685]]}}, "run_times": ["melt and quench on a learned NEP in LAMMPS, and an anneal on PET-MAD-S 1.6, 6 runs (97 to 103 atoms): 1,043 to 1,399 s each on 4 vCPUs (AMD EPYC, Intel Xeon).", "r²SCAN+rVV10 relaxation in VASP, 6 runs (97 to 103 atoms): 397 to 1,332 s each on 16 vCPUs (AMD EPYC, Intel Xeon).", "r²SCAN response to a field in VASP, 4 runs (97 to 103 atoms): 1,297 to 2,979 s each on 16 vCPUs (AMD EPYC, Intel Xeon).", "r²SCAN+rVV10 force constants in VASP, 4 runs (97 to 103 atoms): 366 to 672 s each on 16 vCPUs (AMD EPYC, Intel Xeon).", "r²SCAN+rVV10 elastic constants in VASP, 6 runs (97 to 103 atoms): 656 to 1,108 s each on 16 vCPUs (AMD EPYC, Intel Xeon).", "HSE06 levels in VASP, 4 runs (97 to 103 atoms): 188 to 264 s each on 16 vCPUs (AMD EPYC).", "r²SCAN optical spectrum in VASP, 4 runs (97 to 103 atoms): 385 to 535 s each on 16 vCPUs (AMD EPYC, Intel Xeon)."]}